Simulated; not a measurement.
{"formula": "Y2Co2Si", "space_group": "C2/c", "property": "altermagnetism and spin splitting", "method": {"name": "r²SCAN", "program": "The DFT code and BoltzTraP2 26.3.1", "known_error": "Its classing of a given order agreed with a second analysis for all 137 antiferromagnets in our tests, and r²SCAN overstated the largest splitting by 40% in the one metal that we set against photoemission (Yang et al., arXiv:2405.12575)."}, "notes": ["The remaining notes are on the crystal's structure and ground state.", "r²SCAN puts the magnetic metals Cr, Fe and Co too low in energy beside many of their compounds, so one that has been made can seem unstable, most of all where that element is among its competing phases.", "r²SCAN can give a metal moments that are too large, or that the real one lacks, and can choose the wrong order."], "values": {"is_altermagnet": true, "largest_spin_moment_within_a_sphere_μB": 0.99, "wave_type": "d", "mean_splitting_in_the_top_1_eV_of_filled_states_eV": 0.103, "mean_splitting_in_the_bottom_1_eV_of_empty_states_eV": 0.089, "largest_splitting_in_those_filled_states_eV": 0.607, "largest_spin_polarisation_of_a_current_percent": 26, "is_clearly_below_other_sorts_of_order": null, "best_other_order_less_best_altermagnet_meV_per_magnetic_atom": 4.2}, "structure": {"cell": {"a": 8.992, "b": 5.416, "c": 7.482, "beta": 103.21}, "sites": [["Y", "8f", 0.1485, 0.1409, 0.1474], ["Co", "8f", 0.1387, 0.3607, 0.5025], ["Si", "4e", 0, 0.6171, 0.25]], "relaxed_in": "r²SCAN", "starting_structure": "a calculated one from the Alexandria database"}, "ground_state": {"method": "r²SCAN", "program": "dft", "energy_above_hull_meV_per_atom": 88, "magnetic_order": "antiferromagnetic"}, "notes_on_the_results": {"notes": ["In the calculated order, spins are parallel out to 2.91 Å, and opposed in all of the Co–Co pairs at 4.03 Å and in none at 4.63 Å. The real crystal's pattern can be another.", "It is an altermagnet, of d-wave type. No translation or inversion takes one spin's atoms to the other's, but a twofold rotation does. So the two spins' bands are split, with a sign that changes across two surfaces through Γ. Of the orders that were searched, the best that isn't an altermagnet lies 4.2 meV per Co higher. That compares the best order of each sort on the structure and k-points of the search's rougher runs, and so leaves out what each gains by relaxing. An order that alternates from cell to cell is no altermagnet. For each of the 5 distinct ways to double the cell, the one that is most like this order was also run, with no atom moved from this order's own relaxed structure. The lowest of those, which alternates across the (001) planes, lies 15 meV per Co higher. The energy that is given for the best other order counts the lowest of the doubled cells too.", "The splittings leave out spin–orbit coupling, and are between each band and the same band of the other spin at its k-point. A mean splitting is over a mesh of 1,009 k-points that is skewed to keep off the planes where symmetry allows no splitting. The largest splitting found in the top 1 eV of the filled states is 0.61 eV, between −0.90 and −0.30 eV from the Fermi level, at a point near k = (0.22, 0.4, −0.39). Bands are paired in order of energy, which understates a splitting where they cross. By BoltzTraP2, at 300 K and with one relaxation time for both spins, a current is polarised by up to 26%, one way roughly along [1 3 3] and the other way roughly along [1 −3 3]. Here k is in the reciprocal axes of the conventional cell."]}, "run_times": {"this_property": ["r²SCAN single point with band energies (10 atoms, 576 k-points, bands at 504 k-points, spin-polarised): 63 s on 16 vCPUs (AMD EPYC).", "BoltzTraP2, band interpolation and Boltzmann transport for one spin (10 atoms, 7 bands, 592 irreducible k-points): 5 s on 16 vCPUs (AMD EPYC).", "r²SCAN single point, 6 runs (spin-polarised): from 18 s (10 atoms, 240 k-points) to 47 s (20 atoms, 120 k-points) on 16 vCPUs, summing to 3.2 min.", "Together these used 70 vCPU-minutes."]}}